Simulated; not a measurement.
{"material": "amorphous Si₆₂N₃₈ at 2.305 g/cm³", "nominal_atomic_percent": {"N": 38.0, "Si": 62.0}, "how_its_cells_were_made": "Learned potentials (NEPs) cooled 6 melts of about 100 atoms (starting temperature 3100 to 3500 K) at 5.7 to 22 K/ps, at the stated density. Of several coolings of each, the amorphous one of lowest energy was annealed by the learned potential PET-MAD. The amorphous ones were 6 from NEP89. VASP, in r²SCAN+rVV10 without spin, then relaxed each glass's atoms at 0 K. Springs hindered gas molecules from forming while it was hot. The density is an input. So fast a quench leaves far more dangling bonds than a real film has, and the composition may really crystallise or unmix.", "cell": "Number 2 of 6. One cell's values scatter about the glass's.", "atoms_in_the_cell": {"N": 38, "Si": 62}, "structure": {"method": "A learned potential's quench, last relaxed in r²SCAN+rVV10 by our DFT code.", "cubic_cell_side_angstrom": 11.788, "positions_angstrom": {"N": [[1.14, 10.45, 11.69], [9.43, 8.65, 3.84], [5.06, 7.46, 6.39], [7.92, 9.76, 1.4], [10.21, 4.43, 7.53], [10.94, 8.69, 10.9], [11.61, 6.14, 0.25], [10.22, 10.52, 6.39], [3.4, 2.5, 8.56], [1.1, 4.33, 8.29], [5.87, 3.25, 9.55], [11.06, 6.53, 9.07], [0.4, 8.65, 7.68], [0.59, 5.67, 5.89], [10.46, 3.81, 1.74], [11.44, 10.78, 9.11], [1.61, 7.32, 10.15], [0.69, 11.48, 6.31], [0.23, 5.91, 3.13], [7.81, 8.77, 6.14], [5.44, 10.33, 6.48], [0.5, 8.43, 4.43], [8.76, 10.42, 10.45], [9.57, 8.85, 8.34], [10.2, 4.27, 4.75], [2.68, 7.21, 4.63], [2.52, 6.87, 7.48], [11.53, 8.58, 1.83], [7.78, 11.04, 7.82], [5.95, 1.29, 7.5], [10.75, 4.02, 10.34], [10.4, 10.93, 0.88], [10.05, 6.95, 6.28], [3.39, 0.6, 6.45], [10.89, 1.49, 4.87], [2.97, 9.37, 5.92], [7.58, 1.1, 10.02], [11.07, 10.91, 3.59]], "Si": [[3.93, 6.74, 3.3], [1.7, 1.14, 6.31], [0.49, 6.96, 1.68], [11.05, 11.56, 5.22], [6.59, 11.65, 6.67], [7.47, 11.19, 9.56], [8.79, 9.82, 7.13], [1.15, 11.1, 10.04], [6.02, 8.16, 3.47], [0.91, 6.72, 4.54], [7.89, 2.19, 3.63], [5.24, 10.5, 10.54], [4.33, 2.84, 10.03], [1.22, 1.33, 2.04], [7.75, 1.25, 0.05], [3.4, 4.38, 11.62], [3.75, 10.67, 6.82], [6.07, 8.83, 5.77], [10.15, 9.7, 9.73], [0.85, 1.62, 10.3], [10.65, 5.29, 6.08], [6.12, 9.5, 1.2], [5.55, 1.33, 1.21], [5.29, 11.23, 2.67], [10.72, 7.68, 7.78], [3.36, 7.7, 6.25], [4.88, 3.6, 1.61], [9.59, 2.63, 5.22], [11.36, 4.38, 0.22], [11.26, 4.27, 3.31], [11.73, 7.16, 10.58], [11.49, 9.64, 0.47], [10.44, 2.33, 9.81], [1.88, 5.29, 7.04], [1.85, 8.08, 8.59], [8.84, 7.66, 5.2], [2.15, 9.05, 4.41], [11.24, 4.84, 8.87], [1.48, 3.01, 0.36], [4.24, 4.42, 3.78], [6.93, 2.24, 8.79], [1.67, 2.63, 8.33], [3.2, 10.05, 9.06], [3.21, 9.86, 2.45], [8.75, 10.87, 0.36], [2.83, 7.54, 1.41], [7.13, 11.71, 4.21], [2.31, 11.36, 0.9], [5.61, 5.84, 6.03], [4.1, 0.64, 11.31], [11.68, 10.35, 7.43], [8.04, 9.56, 3.14], [7.21, 6.21, 4.29], [4.33, 1.91, 7.19], [10.88, 0.26, 2.15], [3.89, 4.09, 6.08], [9.42, 2.26, 1.76], [3.22, 6.86, 10.92], [6.6, 4.19, 3.18], [11.04, 9.15, 3.42], [0.69, 2.19, 4.23], [9.24, 2.92, 7.69]]}}, "density": {"method": "It's an input.", "g_per_cm3": 2.3}, "pressure": {"method": "The static pressure at that density, in r²SCAN+rVV10 by our DFT code.", "known_error": "It was within 1.5 GPa of VASP's in 19 films. It depends on the quench, and isn't a prediction of a deposited film's stress.", "gpa": -7.3}, "thermal_conductivity": {"method": "Calculated by the harmonic theory of Allen and Feldman, in r²SCAN+rVV10 without spin, by our plane-wave PAW DFT code. That relaxed the cell's atoms again at its volume, to 0.003 eV/Å, and found its force constants by perturbation theory, at 500 eV and the k-point (¼, ¼, ¼). They were interpolated to 4×4×4 wavevectors. The long-ranged forces of the Born charges are left out in this cell, where the filled and empty levels at that k-point, which may be a defect's, lie within 0.5 eV, and the levels there are smeared by 0.05 eV. A mode's diffusivity sums its couplings to the others by the heat flux, and we gave that sum's delta function a Gaussian's standard deviation of 1.3 meV, which is four spacings of the lower half of the modes. The modes have Bose–Einstein statistics, and the structure is frozen at every temperature. Anharmonicity, the long free paths of sound waves, any electrons' heat and a film's interfaces are left out.", "known_error": "It failed its check, and can read far too low. For 17 films of silicon nitride, silicon and carbon at room temperature, it gave a median 0.7 of the measured value, and 0.4 to 1.0 for eight in ten. It told them apart no better than one constant does. Hydrogenated silicon came out at a third of the measured value, and a bulk diamond-like carbon at under a tenth. Three carbon films read 0.8 to 1.5 at room temperature, and 0.4 to 0.9 at 100 K.", "cautions": ["Some of these results are doubtful; see the notes after them."], "at_300_k_w_per_m_k": 0.824, "along_x_y_and_z_at_300_k_w_per_m_k": [0.73, 0.798, 0.944], "by_temperature_w_per_m_k": {"100 K": 0.402, "150 K": 0.581, "200 K": 0.697, "250 K": 0.773, "300 K": 0.824, "400 K": 0.885, "500 K": 0.918, "600 K": 0.938}, "notes_on_the_results": {"cautions": ["In this cell, halving or doubling the Gaussian changes the value at 100 K by 15%."]}}, "notes_on_the_results": {"remarks": ["The cells that count have small voids, as 4% of their volume lies over 2.5 Å from any atom."]}, "run_times": ["r²SCAN+rVV10 relaxation, perturbation theory and Allen–Feldman sums in our DFT code (100 atoms): 591 s on 16 vCPUs (AMD EPYC)."]}